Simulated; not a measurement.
{"property": "capture of carriers at a defect's level", "host": "monoclinic HfO₂", "formula": "HfO2", "space_group": "P2_1/c", "defect": "P on a site of O", "symbol": "P_O", "level": "(+1/0)", "lies_on": "site 2 of O's 2 kinds (3 Hf at a mean 2.08 Å in the crystal)", "series": ["Capture at the levels of P_O in monoclinic HfO₂", "Capture at the (+1/0) level of P_O in monoclinic HfO₂, alone and with a neighbouring defect", "Capture at the (+1/0) level of defects on a site of O in monoclinic HfO₂", "Capture at the (+1/0) level of P on an anion's site, in several hosts"], "method": "Every value is calculated by DFT, and not measured, in our plane-wave PAW DFT code. Each is under its method's name: the screened hybrid HSE06; DD-r²SCAN, which is r²SCAN with a share of 1/ε∞ = 0.22 of unscreened exact exchange; the middle-range hybrid HISS; or plain r²SCAN, whose gap is too narrow. The cell has 144 sites, on r²SCAN's lattice, with one mean-value k-point and smooth cutoffs centred on 510 eV (HSE06 and HISS) and 540 eV (DD-r²SCAN and r²SCAN). Each charge's start came from a search of many sites, shapes and spins in r²SCAN and HSE06. HSE06 relaxed those starts. To find two states that a downhill path joins, one charge's structure is then given the other charge and relaxed. Each method relaxed both states at those spins, and followed each along the line through the minima, with closed shells kept unpolarised. Lower electronic states were searched for at both minima's structures, and not at the other points. The points take a looser SCF tolerance than the default, which moved a test's energy by under 0.2 meV. Where the carrier leaves its orbital on the defect, the difference of the two curves is extended as a straight line. Levels have Kumagai and Oba's correction (Phys. Rev. B 89, 195205), and count from that method's own band edges. The ions beyond the cell are added, as a second vibration that a point charge displaces, to the relaxation energies, Huang–Rhys factors, light, barriers and cross-sections. Cross-sections follow Alkauskas, Yan and Van de Walle (Phys. Rev. B 90, 075202), on each method's anharmonic curves. All take HSE06's electron–phonon coupling with the bands within 26 meV of the edge, uncorrected for the cell's charge, and a point charge's Sommerfeld factor at HSE06's harmonic mean mass. That analysis is by our own code. There is no spin–orbit coupling, dispersion term, vibrational entropy or narrowing of the gap by vibrations.", "lab_check": {"result": "This kind missed most of the marks that were set before it was compared with measurements. Only its levels passed. The figures are HSE06's, mostly for Si, Ge and GaN, and no gate oxide or silicon nitride was checked.", "levels": "Passed in HSE06 and DD-r²SCAN, and missed in the other two. 55 of 57 were found, and missed by 0.13 eV on average (10% of the gap), and by up to 0.67. DD-r²SCAN's missed by 0.13, HISS's by 0.18 and r²SCAN's by 0.28. Differences within a host missed by 0.14 eV, which is 90% of their mean size, though those over 0.2 eV had the right sign in 93% of pairs. The only three in oxides (Ga₂O₃ and ZnO) were all about 0.4 eV too shallow (34 to 71% of their depth). HSE06's gaps of GaN and AlN are 8% too narrow, and the other hybrids' 5 to 16% too wide. Oxides' gaps may be further off.", "relaxation_energies": "Missed. 20 were too large by 0.17 eV on average (53% of the measured mean), as an offset and not a factor, and the other hybrids' were larger still. In GaN about 0.07 eV of that comes from how the measured ones are defined. Changes within a host were good to 28%, and those over 0.1 eV had the right sign in 96% of pairs. Ten phonon energies were 37% too low, largely as they leave out the ions beyond the cell.", "light": "Missed. All 16 energies were too low, by 0.45 eV on average (17%; DD-r²SCAN's missed by 12% and HISS's by 11%) and by up to 1.3 in ZnO, though changes over 0.2 eV within a host all had the right sign. Ten widths in GaN were within 11% on average, but their order was unreliable.", "cross_sections": "Missed badly. 30 of 44 got a value. The 16 that release under three times their relaxation energy were off by a median factor of 10, and by up to 10⁵. The other 14 were off by a median factor of about 6,000, and by up to 10¹⁰ or more, nearly all too low, as were all 7 at attractive centres.", "barriers": "Missed. The cross-sections' own had a value for only 11, which missed by 0.02 eV on average, or as much as their size. Of the 16 classical barriers on the curves, 8 were under 0.1 eV, and the rest were 0.12 to 2.3 eV. So a high barrier or a small cross-section here doesn't show that the real capture is slow."}, "known_error": "A random sample, of 69 levels of 25 defects, was repeated in HSE06 in a cell about twice as large, at one k-point. In gaps over 2 eV the levels moved by 0.3% of the gap on average, the relaxation energies by 1.5% of their mean and the barriers by 5% of theirs. In narrower gaps those were 1.3%, 7% and 27%, the last mostly in a few cases. Cross-sections typically moved under twofold, but at worst by over 10⁵ (in Ge). By the later, fuller set of those repeats, about one in nine distances between the minima, and one in seven Huang–Rhys factors, moved by 10% or more. Searching 26 crossings in all coordinates changed their barriers by about 20% of their mean, and lowered 5 by over 0.1 eV. In a small cell, VASP's HSE06 repeated 172 sums of the two relaxation energies to 0.3% of their mean in the wider gaps, and to 0.5% in the narrower. In one more it ended in another electronic state, and was 55% higher. A barrier that rests on an extended curve is rough. Searching 47 defects again, with three times the random moves, found a state that was over 0.1 eV lower at 5 of their 154 stable charges (3%), all in oxides.", "definitions": "Q is the mass-weighted distance along the straight line from the higher charge's minimum (x = 0) to the lower's (x = 1). A charge's relaxation energy is its energy at the other's structure above its own minimum. Its phonon energy is from the cell's curvature along Q about that minimum, and its Huang–Rhys factor counts the phonons in its relaxation. A barrier on the curves is the least classical energy at which the two states meet, with the carrier at its band's edge. Tunnelling or a crossing off the line can make a real activation energy far lower, and a repulsive centre's field adds to it. Marcus's is (released − λ)²/4λ, for the mean relaxation energy λ, where the two are within twofold. A capture is inverted if it releases more than the final charge's relaxation energy. Light's energies are vertical ones, between the level and that band's edge. They're given where they lie in the gap and both charges keep the carrier on the defect, and don't show that it glows. A width is at half height, for a Gaussian. It takes one vibration along the line for all those in the cell, and so is narrower than they would give wherever soft and stiff ones both take part. A cross-section is for direct capture by many phonons alone, into one final structure, and is the coefficient over √(3kT/m), with the density-of-states mass. It leaves out capture through excited or hydrogen-like states, other vibrations, Auger capture and light, so a real one can be far larger. The carrier is taken to be in its band, though many oxides trap holes by themselves. A host's atom between the sites, with an empty site beside it, has sometimes just swung aside by about 1 Å, with its bonds whole. A small v is a vacancy.", "notes_with_values_in_HSE06_unless_they_name_another_method": ["In this host HSE06 traps a hole with no defect, about 0.11 eV from its band's edge. So a defect binds one only by as much as its level is deeper than that.", "Some of these results are doubtful; see the notes after them."], "band_gap_eV": {"HSE06": 5.72, "DD-r²SCAN": 6.58, "HISS": 6.58, "r²SCAN": 4.59}, "level_above_valence_band_eV": {"HSE06": 3.72, "DD-r²SCAN": 4.08, "HISS": 4.33, "r²SCAN": 2.79}, "distance_between_the_minima_u½Å": {"HSE06": 5.22, "DD-r²SCAN": 5.34, "HISS": 5.29, "r²SCAN": 5.33}, "longest_move_of_an_atom_Å": {"HSE06": 0.56, "DD-r²SCAN": 0.57, "HISS": 0.57, "r²SCAN": 0.58}, "part_of_each_relaxation_energy_from_ions_beyond_the_cell_eV": 0.28, "states": [{"charge": 1, "net_spin_μB": 0, "structure_in_HSE06": "One P lies between the sites, with 1 O at 1.76 Å and 3 Hf at 2.48 to 2.55 Å. A 3-fold site of O is empty, 1.31 Å from the P.", "relaxation_energy_eV": {"HSE06": 2.16, "DD-r²SCAN": 2.27, "HISS": 2.41, "r²SCAN": 1.93}, "phonon_energy_meV": {"HSE06": 44, "DD-r²SCAN": 45, "HISS": 47, "r²SCAN": 42}, "Huang_Rhys_factor": {"HSE06": 46.0, "DD-r²SCAN": 48.0, "HISS": 49.0, "r²SCAN": 43.0}}, {"charge": 0, "net_spin_μB": 1, "structure_in_HSE06": "One P lies 0.96 Å from a 3-fold site of O, with 4 Hf at 2.42 to 2.77 Å and 8 O at 2.60 to 2.99 Å. Only an atom's twelve nearest neighbours are counted, and others may be as near as the last.", "relaxation_energy_eV": {"HSE06": 1.78, "DD-r²SCAN": 1.91, "HISS": 1.93, "r²SCAN": 1.76}, "phonon_energy_meV": {"HSE06": 23, "DD-r²SCAN": 24, "HISS": 24, "r²SCAN": 23}, "Huang_Rhys_factor": {"HSE06": 67.0, "DD-r²SCAN": 71.0, "HISS": 71.0, "r²SCAN": 66.0}}], "electron_capture": {"reaction": "P_O(+1) + e⁻ → P_O(0)", "centre": "attractive", "energy_released_eV": {"HSE06": 2.0, "DD-r²SCAN": 2.5, "HISS": 2.25, "r²SCAN": 1.79}, "barrier_rests_on_an_extended_curve_in": "HSE06, DD-r²SCAN, HISS and r²SCAN", "barrier_on_the_curves_eV": {"HSE06": 0.0, "DD-r²SCAN": "0.1 to 0.2, by where the extension begins", "HISS": 0.01, "r²SCAN": 0.0}, "Marcus's_barrier_eV": {"HSE06": 0.0, "DD-r²SCAN": 0.02, "HISS": 0.0, "r²SCAN": 0.0}, "emitted_light_eV": {"HSE06": 0.23, "DD-r²SCAN": 0.59, "HISS": 0.31}, "absorbed_light_that_frees_the_carrier_eV": {"HSE06": 4.16, "DD-r²SCAN": 4.78, "HISS": 4.65, "r²SCAN": 3.72}, "doubts_on_the_cross_section": "A value over 2.7e-14 cm² passes what s-wave scattering allows at 300 K, so it only shows that the capture is very fast.", "direct_multiphonon_cross_section_at_300_K_cm²": {"HSE06": 1.9e-13, "HISS": 1.7e-13, "r²SCAN": 2.2e-13}, "its_range_among_the_hybrids_in_decades": 0.0, "in_HSE06": {"coupling_eV_per_u½Å": 0.017, "coupling_taken_at": "P_O(0)", "Sommerfeld_factor_at_300_K": 10.0, "coefficient_at_300_K_cm³_per_s": 1.8e-06, "cross_section_cm²": {"150 K": 4.1e-13, "450 K": 1.2e-13}, "its_activation_energy_near_300_K_eV": -0.03}}, "hole_capture": {"reaction": "P_O(0) + h⁺ → P_O(+1)", "centre": "neutral", "energy_released_eV": {"HSE06": 3.72, "DD-r²SCAN": 4.08, "HISS": 4.33, "r²SCAN": 2.79}, "barrier_on_the_curves_eV": {"HSE06": "not found, as the level stops moving", "DD-r²SCAN": "not found, as the level stops moving", "HISS": "not found, as the level stops moving"}, "Marcus's_barrier_eV": {"HSE06": 0.39, "DD-r²SCAN": 0.47, "HISS": 0.54, "r²SCAN": 0.12}, "emitted_light_eV": {"HSE06": 1.56, "DD-r²SCAN": 1.8, "HISS": 1.92, "r²SCAN": 0.86}, "its_width_at_0_K_eV": {"HSE06": 0.45, "DD-r²SCAN": 0.45, "HISS": 0.46, "r²SCAN": 0.43}, "absorbed_light_that_frees_the_carrier_eV": {"HSE06": 5.49, "DD-r²SCAN": 5.99, "HISS": 6.27, "r²SCAN": 4.55}, "direct_multiphonon_cross_section_at_300_K_cm²": {"r²SCAN": 9.9e-19}, "in_HSE06": {"coupling_eV_per_u½Å": 0.02, "coupling_taken_at": "P_O(0)", "Sommerfeld_factor_at_300_K": 1.0}}, "agreement_between_methods": {"the_level_lies": {"in the gap's upper half": "HSE06, DD-r²SCAN, HISS and r²SCAN"}, "the_electron's_capture_is": {"inverted": "HSE06, DD-r²SCAN, HISS and r²SCAN"}, "the_hole's_capture_is": {"inverted": "HSE06, DD-r²SCAN, HISS and r²SCAN"}, "range_of_λ_among_the_hybrids_as_percent_of_its_mean": 10}, "atoms_in_HSE06": {"orbital_that_takes_the_carrier": "By Löwdin's projections at x = 0.4 and one k-point, which can make like atoms differ, it has 42% on P1 (mostly p), 14% on O1 (mostly p), 9% on Hf1 (mostly d), 7% on Hf3 (mostly d) and 7% on Hf2 (mostly d), and 2% on the half of the atoms that is furthest from the defect.", "bonds_and_near_distances_that_change_most_Å_from_+1_to_0": ["O1–P1 1.759 → 2.628", "Hf1–P1 3.239 → 2.750", "Hf4–P1 2.551 → 2.769", "Hf4–O1 2.210 → 2.056", "O7–Hf4 2.163 → 2.306", "Hf5–O9 2.085 → 2.176"], "columns": "atom | place at x = 0, in Å from the defect's middle | move to x = 1, in Å | moments at x = 0 and 1, in μB | Bader charges likewise", "nearest_atoms": ["P1 | -0.11 0.21 0.61 | -0.06 0.06 -0.43 | 0.00 0.53 | -0.29 -1.00", "O1 | -0.23 -1.03 1.85 | -0.27 -0.34 0.36 | 0.00 0.06 | -1.42 -1.34", "Hf1 | -0.67 0.48 -2.57 | 0.05 -0.01 0.04 | 0.00 0.05 | 2.74 2.69", "Hf2 | -1.24 -1.93 0.09 | -0.02 0.01 0.08 | 0.00 0.08 | 2.61 2.61", "Hf3 | 2.09 0.92 -0.30 | 0.01 0.03 -0.02 | 0.00 0.02 | 2.63 2.61", "O2 | 1.10 1.42 -2.13 | 0.06 0.05 -0.09 | 0.00 0.01 | -1.37 -1.37", "O3 | -2.10 -0.74 -1.54 | -0.08 0.00 -0.01 | 0.00 0.01 | -1.42 -1.41", "Hf4 | -1.54 0.53 2.70 | 0.09 -0.12 -0.07 | 0.00 0.00 | 2.68 2.72", "O4 | 0.82 2.59 0.26 | 0.05 0.06 0.00 | 0.00 0.04 | -1.35 -1.35", "O5 | 0.51 -1.08 -3.13 | 0.01 0.00 -0.01 | 0.00 0.00 | -1.37 -1.37", "O6 | -1.65 1.95 -1.28 | -0.05 0.06 -0.04 | 0.00 0.07 | -1.41 -1.40", "Hf5 | 1.48 -2.21 2.25 | -0.12 0.04 0.03 | 0.00 0.01 | 2.77 2.77", "O7 | -2.59 1.98 3.92 | 0.01 0.00 -0.02 | 0.00 0.00 | -1.40 -1.40", "O8 | 0.21 -3.62 2.97 | 0.07 -0.16 -0.03 | 0.00 0.00 | -1.36 -1.36", "O9 | 2.97 -3.29 1.28 | -0.03 0.02 0.00 | 0.00 0.00 | -1.40 -1.41"]}, "curves_in_HSE06": {"columns": "x | Q in u½Å | the cell's energy in eV above its own minimum, of P_O(+1) | of P_O(0). Brackets mark a point that the curve leaves out, as one charge's electrons are changing their state there or before it, and a dash one that wasn't obtained.", "points": ["-0.47 | -2.45 | 2.671 | –", "-0.37 | -1.96 | 1.457 | –", "-0.27 | -1.41 | 0.634 | (2.489)", "-0.19 | -0.98 | 0.272 | (2.071)", "0.00 | 0.00 | 0.000 | (1.491)", "0.20 | 1.04 | 0.180 | 1.012", "0.40 | 2.09 | 0.567 | 0.586", "0.60 | 3.13 | 1.017 | 0.263", "0.80 | 4.18 | 1.461 | 0.067", "1.00 | 5.22 | 1.878 | 0.000", "1.29 | 6.74 | 2.500 | 0.165", "1.54 | 8.06 | 3.221 | 0.638", "1.78 | 9.28 | 4.185 | 1.435", "2.01 | 10.48 | (5.527) | 2.639"]}, "host_crystal": {"primitive_cell_Å": ["5.1136 0.0000 -0.0068", "0.0000 5.1816 0.0000", "-0.8647 0.0000 5.2237"], "supercell_matrix": [[-1, 2, -1], [1, 2, 1], [2, -1, -1]], "nearest_image_Å": 12.4, "means_over_directions_in_r²SCAN": {"optical_permittivity": 4.55, "static_permittivity": 17.6, "mean_longitudinal_optical_phonon_meV": 83}, "masses_of_one_band_and_valley_in_HSE06": {"electron": {"density_of_states": 1.6, "harmonic_mean": 1.3}, "hole": {"density_of_states": 3.1, "harmonic_mean": 2.7}}}, "notes_on_the_results": {"notes_with_values_in_HSE06_unless_they_name_another_method": ["In P_O(+1), P has left its site.", "At the other charge's structure P_O(+1) has a lower electronic state than the one whose values are given: by 0.09 eV in HSE06 (net spin 0 μB), 0.21 eV in DD-r²SCAN (net spin 0 μB), 0.15 eV in HISS (net spin 0 μB) and 0.13 eV in r²SCAN (net spin 0 μB).", "P_O(0) is never the lowest charge (a negative U), by at least 0.23 eV: +1 and -1 are equal at 3.49 eV from the valence band's edge.", "In HSE06, DD-r²SCAN and HISS the level stops moving along the line before it reaches the valence band. An excited state, which an extended curve may follow, or other motions could still take it there, so this doesn't show that holes are captured slowly.", "In HSE06, HISS and r²SCAN the carrier changes its orbital on the defect between the minima. The curves keep to one orbital, so barriers beyond that change are less sure.", "In DD-r²SCAN the curves leave out one or more points at or between the minima, from where the energy or slope breaks from their trend, so barriers beyond that are less sure."]}, "run_times": ["HSE06 relaxation and search for lower electronic states in our DFT code, 3 runs (144 atoms): 29 to 41 s each on one H200.", "HSE06 in our DFT code: both charges' relaxations, the points of both curves, and the searches for lower electronic states (144 atoms): 309 s on one H200.", "HSE06 relaxation of the perfect supercell, and band edges in the primitive cell, in our DFT code (144 atoms): 19 s on one H200.", "HSE06 electron–phonon couplings with the band edges in our DFT code (144 atoms): 150 s on one H200.", "DD-r²SCAN in our DFT code: both charges' relaxations, the points of both curves, and the searches for lower electronic states (144 atoms): 297 s on one H200.", "DD-r²SCAN relaxation of the perfect supercell, and band edges in the primitive cell, in our DFT code (144 atoms): 17 s on one H200.", "HISS in our DFT code: both charges' relaxations, the points of both curves, and the searches for lower electronic states (144 atoms): 292 s on one H200.", "HISS relaxation of the perfect supercell, and band edges in the primitive cell, in our DFT code (144 atoms): 49 s on one H200.", "r²SCAN in our DFT code: both charges' relaxations, the points of both curves, and the searches for lower electronic states (144 atoms): 1,042 s on 32 vCPUs (AMD EPYC).", "r²SCAN relaxation of the perfect supercell, and band edges in the primitive cell, in our DFT code (144 atoms): 20 s on 32 vCPUs (AMD EPYC)."]}